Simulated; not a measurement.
{"formula": "Cs2NbSBr5", "space_group": "I4mm", "property": "relaxed structure and formation energy", "method": {"name": "r²SCAN+rVV10", "program": "dft"}, "notes": ["A learned potential took the relaxation's first steps, and DFT finished it. No distortion of lower symmetry was looked for, except any that an order of spins or orbitals brings, so the crystal may be unstable against one.", "The hull is built from a list of measured and predicted phases of these elements, in the same method. Most of those were relaxed by a learned potential and then loosely by DFT, which in a few left the potential's cell as it was.", "In our tests the cohesive energies of 22 transition metals missed by 0.4 eV per atom on average, and a compound carries its elements' errors in proportion.", "A label such as Br1 counts that element's sites, in the structure's order.", "The formation energy is relative to bcc Cs, bcc Nb, orthorhombic S₈ and solid Br₂.", "Our list of phases has no other structure of this formula, so none was compared.", "The gap of a halide in r²SCAN+rVV10 is typically 25 to 35% too narrow, by our tests."], "values": {"formation_energy_eV_per_atom": -1.552, "energy_above_hull_meV_per_atom": 0, "cohesive_energy_eV_per_atom": 3.64, "band_gap_eV": 1.54, "gap_is_direct": false, "least_direct_gap_eV": 1.6, "density_g_per_cm3": 4.39, "volume_Å3_per_atom": 33.23, "magnetic_order": "none", "dimensions_of_bonding": 3, "is_polar": true, "nearest_neighbours_Å": {"Nb–S": 2.19, "Nb–Br": 2.58, "Cs–Br": 3.72}, "neighbours": {"Cs": "10 Br (2 at 3.72, 4 at 3.76 and 4 at 3.78 Å) and 2 S at 3.73 Å [CsBr₁₀S₂ cuboctahedron]", "Nb": "1 S at 2.19 Å and 5 Br (4 at 2.58 and 1 at 2.80 Å) [NbSBr₅ octahedron, uneven bonds, angles 84 to 96°]", "S": "1 Nb at 2.19 Å and 4 Cs at 3.73 Å", "Br1": "1 Nb at 2.80 Å and 4 Cs at 3.72 Å", "Br2": "1 Nb at 2.58 Å and 4 Cs (2 at 3.76 and 2 at 3.78 Å)"}, "lowest_mixture_of_other_formulas": [{"formula": "Cs2NbBr6", "space_group": "Fm-3m", "share_of_atoms": 0.5, "formation_energy_eV_per_atom": -1.593, "structure_is_from": "Alexandria"}, {"formula": "Cs5Nb2S4Br9", "space_group": "Immm", "share_of_atoms": 0.444, "formation_energy_eV_per_atom": -1.547, "structure_is_from": "the Materials Project"}, {"formula": "NbS2Br2", "space_group": "C2/m", "share_of_atoms": 0.056, "formation_energy_eV_per_atom": -1.01, "structure_is_from": "the Materials Project"}], "energy_above_that_mixture_meV_per_atom": -12}, "structure": {"cell": {"a": 7.438, "c": 10.81}, "sites": [["Cs", "4b", 0, 0.5, 0], ["Nb", "2a", 0, 0, 0.2253], ["S", "2a", 0, 0, 0.023], ["Br", "2a", 0, 0, 0.4844], ["Br", "8c", 0.2436, 0.2436, 0.2514]], "relaxed_in": "r²SCAN+rVV10", "before_relaxation": {"source": "a guess, made by putting other elements into another crystal's structure, and relaxing or resizing it with learned potentials", "space_group": "I4mm", "cell": {"a": 7.518, "c": 10.94}, "sites": [["Cs", "4b", 0, 0.5, 0], ["Nb", "2a", 0, 0, 0.225], ["S", "2a", 0, 0, 0.0243], ["Br", "2a", 0, 0, 0.483], ["Br", "8c", 0.2414, 0.2414, 0.2503]]}}, "notes_on_the_results": {"notes": ["The relaxed crystal is itself among the listed phases, one built by analogy with a form of Cs₂NbSeBr₅.", "No moments survive from a start with parallel spins.", "The band gap is indirect, from Γ to the zone-boundary point k = (0, 0, 1). The least direct gap lies at Γ. Here k is in the reciprocal axes of the conventional cell."], "on_the_method": {"known_error": "On compounds with a large volume per atom in our tests, it missed measured formation enthalpies by 0.06 eV per atom and volumes by 1.7% on average. Its competing phases and elements may have used any of our builds. Put on one zero, their energies agreed within 0.13 meV per atom in nine of ten, but about one magnetic run in fifty ended in another state."}}, "run_times": {"relaxation_and_ground_state": ["The learned potential PET-MAD, first guess at the structure, which DFT may not use (9 atoms): 11 s on 4 vCPUs (AMD EPYC).", "r²SCAN+rVV10 single point, 2 runs (9 atoms): 14 s (3×3×3 k-mesh, spin-polarised) and 15 s (5×5×5 k-mesh) on 4 vCPUs (Intel Xeon).", "r²SCAN+rVV10 relaxation (9 atoms, 3×3×3 k-mesh, 7 steps): 18 s on 4 vCPUs (Intel Xeon).", "r²SCAN+rVV10 single point with band energies, 2 runs (9 atoms, 3×3×3 k-mesh): 10 s (bands at 6 k-points) and 20 s (bands at 43 k-points) on 4 vCPUs (Intel Xeon).", "Together these used 5.9 vCPU-minutes."]}}